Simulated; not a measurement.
{"material": "amorphous SiO₂/largely crystalline HfO₂ with an oxide layer of 75% Zr and 25% Sr", "family": "dipole layers between amorphous silica and largely crystalline hafnia", "design": {"dopant": "Sr", "codopant": "Zr", "share": 75}, "added_cations_1e14_per_cm2": {"Sr": 1.81, "Zr": 5.44}, "method": "Learned potentials made this structure. NEP89 quenched the two films, and PET-MAD relaxed them, and then, with every mass set to 25 u, melted the middle of the stack at 5000 K, held it at 3200 K for 4.5 ps, cooled it to 1400 K in 9 ps and then to 100 K, and relaxed it. r²SCAN at 500 eV (PAW, Γ point, dipole correction) then relaxed it for up to 12 steps, towards 0.12 eV/Å. Atoms tagged 0 stayed where the potentials put them, and those tagged 2 moved as one body. The undoped stacks' and crystalline oxides' values were calculated beforehand in the DFT code, with the same PAW files. A threshold shift is the vacuum step of a blank, which is the same stack with a layer of HfO₂, less this stack's.", "check_against_measurements": "This method missed its check: for six elements, differences between mean shifts were 0.32 V off, where 0.25 was allowed and predicting no change gives 0.44. That supports a large change's direction, and not its size. The other quantities are unchecked. Measured with Sr alone, in other stacks: the most negative of five caps of unknown dose (Kirsch et al., Applied Physics Letters, 2008), whose shifts were 0.25 to 0.6 V in size (Sivasubramani et al., VLSI Symposium 2007). No measured shift was compared for Zr.", "limits": "There is no silicon channel, gate metal or fixed charge, and the layer was put at the interface by hand. The potentials have no explicit long-range electrostatics. PET-MAD's energies favour large dipoles more than r²SCAN's do, so it probably exaggerates differences between layers. The slab's free faces can set its gap. The melt's height is fixed by an assumed volume for each oxide, which the added thickness mostly repeats.", "note": "This is one small glass. Its step scatters from glass to glass by 0.6 to 1.2 V, depending on the layer, so only the mean of many is a prediction. A state's shares are as the DFT code divides it among the atoms, and another division would give other shares.", "zero_of_the_shifts": "The blank only adds HfO₂ to HfO₂, which should shift nothing, yet its vacuum step lies 0.26 ± 0.05 V from that of the stack with no layer, for an unknown cause. So the zero of these shifts is unsure by about that much, and those from the blank were mostly more negative than the measured ones.", "threshold_shift_of_all_cells_V": {"mean": -0.429, "standard_error": 0.064, "cells": 127, "mean_from_the_stack_with_no_layer": -0.161}, "r2SCAN": {"vacuum_step_hafnia_less_silica_eV": -1.682, "slab_gap_eV": 3.892, "highest_filled_state_shares": {"O": 0.94, "Si": 0.04, "Hf": 0.0, "Zr": 0.0, "Sr": 0.01}, "lowest_empty_state_shares": {"O": 0.34, "Si": 0.01, "Hf": 0.19, "Zr": 0.46, "Sr": 0.0}, "threshold_shift_V": 0.056, "largest_force_left_eV_per_angstrom": 0.083, "dopants": {"Sr": {"effective_coordination_number": 5.32, "oxygen_bond_angstrom": 2.523, "share_of_its_oxygens_on_Si": 0.45, "share_of_its_oxygens_on_Hf": 0.45}, "Zr": {"effective_coordination_number": 4.96, "oxygen_bond_angstrom": 2.057, "share_of_its_oxygens_on_Si": 0.44, "share_of_its_oxygens_on_Hf": 0.44}}, "Si_O_Si_bridges": 42, "oxygens_on_one_Si": 12, "O_O_bonds": 0}, "structure_from_the_learned_potentials": {"cell_angstrom": [10.5, 10.5, 29.0], "elements": "O Si O O O O O O O O O O O Si Si Si O O Si Si O O O O Si Si O Si Si O Si O Si O O O O Si O Si Si O O O Si O O O O O Si O O O O O O O Si O Si O Si O O Si Si Si Si O O O O Hf O O O Hf O O O Hf O O Hf O O Hf Hf O O Hf O O O O Hf O O O O Hf Hf O Hf O Hf Hf O Hf O O O Hf O O Hf O O Hf O O O Hf Hf O Hf O O O O Hf Hf O O Hf O O O O O Hf O O Zr O O O O Zr Zr O O Sr O O Zr O O Zr O Sr O O Zr O", "tags": "1001100011101111001100100000111001101100011111010110100111100001110011001211212221112211222111111221212222212112122211212211211122122112211122211111111111111111111111", "positions_angstrom": [[9.86, 9.735, 12.137], [8.002, 7.991, 5.976], [7.133, 3.147, 7.347], [7.773, 6.579, 9.436], [2.843, 4.146, 10.623], [8.863, 3.274, 5.439], [6.727, 7.056, 5.589], [1.797, 2.548, 8.426], [8.778, 7.274, 12.322], [6.041, 6.102, 12.666], [3.555, 8.963, 10.61], [3.029, 1.208, 6.512], [1.622, 8.492, 12.433], [6.156, 0.005, 11.847], [8.543, 2.833, 10.608], [2.894, 7.96, 11.714], [7.755, 9.486, 5.314], [6.931, 1.698, 5.09], [4.613, 6.132, 13.394], [2.134, 1.522, 13.668], [6.109, 5.636, 7.722], [7.339, 0.576, 7.451], [10.02, 3.322, 10.038], [2.779, 5.827, 8.328], [5.842, 5.8, 6.135], [6.678, 1.872, 8.217], [9.803, 2.257, 7.895], [6.895, 0.259, 5.892], [4.715, 9.3, 9.55], [1.039, 4.053, 12.819], [2.561, 3.932, 12.238], [10.271, 7.116, 8.107], [10.006, 3.238, 6.576], [0.76, 1.154, 12.824], [6.59, 3.726, 14.038], [5.298, 10.439, 5.894], [4.99, 5.629, 9.947], [7.018, 2.145, 13.822], [10.113, 4.796, 7.022], [2.876, 5.554, 6.728], [8.895, 7.682, 8.766], [7.363, 2.231, 9.646], [8.039, 4.083, 11.473], [5.551, 10.495, 10.309], [8.757, 8.682, 11.541], [9.003, 1.572, 11.52], [8.03, 8.326, 7.561], [3.515, 4.982, 13.036], [1.516, 6.285, 6.143], [5.164, 9.891, 12.949], [10.336, 0.685, 11.575], [4.183, 9.732, 8.06], [6.595, 1.5, 12.358], [0.881, 2.665, 5.927], [4.234, 6.1, 6.004], [9.229, 8.647, 9.984], [3.925, 7.573, 13.007], [7.362, 9.43, 11.733], [3.34, 5.532, 9.868], [3.01, 3.944, 6.535], [10.464, 6.344, 6.683], [6.355, 4.455, 5.32], [4.367, 0.51, 7.098], [3.062, 2.411, 12.676], [0.53, 0.906, 10.097], [6.148, 6.468, 9.113], [2.219, 2.569, 6.846], [7.271, 3.165, 5.734], [0.361, 2.244, 9.139], [5.626, 8.0, 9.209], [9.401, 7.14, 5.677], [5.075, 1.674, 8.0], [4.746, 10.21, 16.656], [9.151, 10.085, 23.482], [1.902, 9.789, 18.016], [0.408, 2.005, 20.172], [5.651, 8.621, 22.088], [9.1, 5.879, 19.805], [2.151, 0.844, 21.902], [2.152, 3.369, 22.09], [7.402, 0.878, 23.858], [7.49, 8.385, 17.995], [2.132, 2.09, 18.244], [0.245, 7.048, 15.796], [7.4, 7.502, 22.378], [3.9, 6.129, 23.849], [5.526, 7.575, 18.172], [3.836, 3.345, 18.341], [2.152, 10.086, 23.483], [3.902, 8.937, 23.909], [9.149, 0.838, 21.899], [5.492, 0.694, 19.877], [7.431, 1.853, 20.235], [9.192, 2.02, 18.287], [0.51, 9.979, 20.122], [3.96, 4.741, 19.836], [7.436, 3.294, 18.646], [3.902, 0.879, 23.853], [2.152, 8.619, 22.091], [7.444, 9.479, 16.35], [5.652, 6.095, 21.897], [2.234, 5.899, 19.764], [3.901, 2.254, 22.382], [9.151, 3.364, 22.093], [5.651, 4.838, 23.478], [7.398, 3.688, 23.908], [3.9, 7.505, 22.38], [0.417, 3.365, 18.384], [7.4, 8.936, 23.905], [3.703, 8.653, 17.834], [3.895, 7.204, 20.27], [0.402, 3.686, 23.908], [7.431, 7.327, 20.1], [5.652, 10.087, 23.482], [9.153, 8.616, 22.09], [0.398, 6.127, 23.858], [9.294, 0.692, 19.772], [3.945, 9.983, 19.49], [9.155, 6.088, 21.897], [2.171, 0.647, 19.67], [2.146, 6.093, 21.899], [3.902, 3.688, 23.908], [0.388, 4.743, 19.895], [0.422, 8.539, 18.67], [0.401, 7.499, 22.383], [2.174, 7.252, 18.222], [5.631, 6.075, 19.718], [2.127, 4.597, 18.108], [0.402, 8.935, 23.91], [7.401, 6.13, 23.85], [4.162, 3.751, 16.431], [2.151, 4.837, 23.481], [7.4, 2.251, 22.384], [0.394, 7.258, 20.24], [5.859, 4.656, 18.15], [0.402, 2.25, 22.382], [5.651, 3.371, 22.088], [9.254, 7.129, 18.11], [7.397, 4.755, 20.115], [0.104, 4.005, 16.261], [5.654, 0.845, 21.901], [9.151, 4.836, 23.482], [0.399, 0.876, 23.854], [6.758, 10.116, 18.798], [7.887, 5.495, 12.795], [6.148, 1.15, 14.819], [7.165, 2.867, 16.644], [8.636, 2.111, 14.149], [9.179, 5.019, 14.286], [5.991, 4.532, 15.953], [4.322, 9.593, 14.716], [3.838, 1.978, 20.245], [7.402, 6.048, 16.216], [0.541, 8.961, 14.327], [9.049, 4.565, 18.175], [1.511, 2.306, 14.917], [10.315, 3.255, 14.319], [5.565, 1.968, 18.324], [9.198, 9.61, 18.48], [9.38, 5.741, 16.303], [4.813, 5.986, 14.983], [2.452, 5.722, 15.921], [2.661, 6.624, 10.829], [3.352, 8.229, 15.853], [6.531, 0.749, 16.719], [2.734, 0.137, 14.248]]}, "structure_after_r2SCAN": {"cell_angstrom": [10.5, 10.5, 29.0], "elements": "O Si O O O O O O O O O O O Si Si Si O O Si Si O O O O Si Si O Si Si O Si O Si O O O O Si O Si Si O O O Si O O O O O Si O O O O O O O Si O Si O Si O O Si Si Si Si O O O O Hf O O O Hf O O O Hf O O Hf O O Hf Hf O O Hf O O O O Hf O O O O Hf Hf O Hf O Hf Hf O Hf O O O Hf O O Hf O O Hf O O O Hf Hf O Hf O O O O Hf Hf O O Hf O O O O O Hf O O Zr O O O O Zr Zr O O Sr O O Zr O O Zr O Sr O O Zr O", "tags": "1001100011101111001100100000111001101100011111010110100111100001110011001211212221112211222111111221212222212112122211212211211122122112211122211111111111111111111111", "positions_angstrom": [[9.918, 9.834, 12.108], [8.002, 7.991, 5.976], [7.133, 3.147, 7.347], [7.772, 6.596, 9.444], [2.838, 4.217, 10.621], [8.863, 3.274, 5.439], [6.727, 7.056, 5.589], [1.797, 2.548, 8.426], [8.804, 7.394, 12.277], [6.072, 6.29, 12.42], [3.539, 9.111, 10.585], [3.029, 1.208, 6.512], [1.592, 8.526, 12.375], [6.22, 0.146, 11.763], [8.572, 2.899, 10.549], [2.883, 8.07, 11.644], [7.755, 9.486, 5.314], [6.931, 1.698, 5.09], [4.694, 6.322, 13.231], [2.159, 1.65, 13.628], [6.109, 5.636, 7.722], [7.339, 0.576, 7.451], [10.067, 3.378, 10.005], [2.779, 5.827, 8.328], [5.842, 5.8, 6.135], [6.678, 1.872, 8.217], [9.803, 2.257, 7.895], [6.895, 0.259, 5.892], [4.736, 9.345, 9.542], [1.118, 4.213, 12.828], [2.627, 4.063, 12.236], [10.271, 7.116, 8.107], [10.006, 3.238, 6.576], [0.818, 1.308, 12.725], [6.625, 3.956, 13.846], [5.298, 10.439, 5.894], [4.999, 5.615, 9.925], [7.02, 2.358, 13.668], [10.113, 4.796, 7.022], [2.876, 5.554, 6.728], [8.895, 7.682, 8.766], [7.394, 2.252, 9.622], [8.068, 4.177, 11.368], [5.613, 10.547, 10.234], [8.807, 8.798, 11.504], [9.035, 1.667, 11.494], [8.03, 8.326, 7.561], [3.584, 5.148, 12.986], [1.516, 6.285, 6.143], [5.249, 10.027, 12.87], [10.362, 0.778, 11.533], [4.183, 9.732, 8.06], [6.599, 1.678, 12.224], [0.881, 2.665, 5.927], [4.234, 6.1, 6.004], [9.237, 8.7, 9.942], [3.956, 7.744, 12.906], [7.45, 9.606, 11.699], [3.357, 5.575, 9.849], [3.01, 3.944, 6.535], [10.464, 6.344, 6.683], [6.355, 4.455, 5.32], [4.367, 0.51, 7.098], [3.132, 2.565, 12.712], [0.529, 0.924, 10.051], [6.145, 6.479, 9.114], [2.219, 2.569, 6.846], [7.271, 3.165, 5.734], [0.366, 2.266, 9.119], [5.611, 8.007, 9.246], [9.401, 7.14, 5.677], [5.075, 1.674, 8.0], [4.821, 10.365, 16.487], [9.225, 10.356, 23.244], [1.975, 10.035, 17.796], [0.48, 2.265, 19.945], [5.725, 8.893, 21.851], [9.17, 6.147, 19.583], [2.225, 1.116, 21.664], [2.226, 3.641, 21.852], [7.475, 1.15, 23.62], [7.56, 8.63, 17.759], [2.206, 2.34, 18.022], [0.308, 7.275, 15.664], [7.474, 7.774, 22.141], [3.973, 6.4, 23.612], [5.614, 7.808, 17.951], [3.899, 3.607, 18.126], [2.225, 10.358, 23.246], [3.976, 9.208, 23.672], [9.223, 1.11, 21.661], [5.554, 0.953, 19.643], [7.498, 2.113, 19.997], [9.274, 2.27, 18.061], [0.576, 10.243, 19.886], [4.032, 5.014, 19.617], [7.517, 3.555, 18.436], [3.975, 1.15, 23.616], [2.225, 8.891, 21.853], [7.523, 9.734, 16.124], [5.726, 6.367, 21.659], [2.292, 6.147, 19.54], [3.975, 2.525, 22.145], [9.225, 3.636, 21.856], [5.725, 5.109, 23.241], [7.472, 3.96, 23.671], [3.973, 7.776, 22.142], [0.502, 3.616, 18.172], [7.474, 9.208, 23.667], [3.766, 8.861, 17.697], [3.968, 7.49, 20.014], [0.476, 3.957, 23.671], [7.502, 7.593, 19.876], [5.726, 10.359, 23.244], [9.226, 8.887, 21.853], [0.472, 6.398, 23.621], [9.364, 0.95, 19.54], [4.002, 10.244, 19.3], [9.228, 6.36, 21.66], [2.235, 0.9, 19.438], [2.219, 6.364, 21.662], [3.976, 3.959, 23.67], [0.457, 5.004, 19.676], [0.483, 8.791, 18.443], [0.474, 7.771, 22.146], [2.209, 7.496, 18.031], [5.704, 6.333, 19.491], [2.201, 4.847, 17.892], [0.476, 9.207, 23.672], [7.474, 6.401, 23.612], [4.225, 4.031, 16.22], [2.224, 5.108, 23.244], [7.474, 2.523, 22.146], [0.447, 7.524, 20.018], [5.924, 4.893, 17.947], [0.475, 2.522, 22.145], [5.725, 3.642, 21.85], [9.316, 7.388, 17.893], [7.47, 5.017, 19.904], [0.184, 4.242, 16.093], [5.728, 1.116, 21.664], [9.225, 5.108, 23.244], [0.473, 1.148, 23.616], [6.81, 10.352, 18.578], [7.896, 5.616, 12.658], [6.095, 1.442, 14.677], [7.249, 3.118, 16.447], [8.623, 2.277, 14.036], [9.205, 5.154, 14.149], [6.065, 4.78, 15.776], [4.359, 9.701, 14.594], [3.912, 2.251, 20.013], [7.464, 6.313, 16.045], [0.629, 9.196, 14.278], [9.117, 4.82, 17.972], [1.465, 2.362, 14.884], [10.335, 3.391, 14.224], [5.611, 2.201, 18.079], [9.254, 9.864, 18.265], [9.433, 5.968, 16.111], [4.964, 6.255, 14.811], [2.509, 5.94, 15.649], [2.717, 6.722, 10.767], [3.374, 8.373, 15.733], [6.593, 0.985, 16.519], [2.766, 0.246, 14.127]]}, "run_times": ["melt and quench of 2 cells with the learned potential PET-MAD, 64 runs (166 atoms): 2,000 to 5,212 s each on 4 vCPUs (AMD EPYC, Intel Xeon).", "r²SCAN relaxation, 128 runs (166 atoms): 101 to 847 s each on 16 vCPUs (AMD EPYC, Intel Xeon).", "HSE06 single point, 4 runs (166 atoms): 490 to 643 s each on 16 vCPUs (AMD EPYC)."]}